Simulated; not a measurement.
{"formula": "PtTe2", "space_group": "P-3m1", "property": "core-level shift in X-ray photoemission", "of": {"line": "Te 3d", "reference": "NiTe₂, in space group 164"}, "method": {"name": "r²SCAN without spin–orbit coupling, with a core electron lifted to the Fermi level on one atom in a supercell of 54 atoms, and the valence electrons relaxed (ΔSCF). Our own script subtracts the reference crystal's result", "program": "VASP 6.6.1", "known_error": "In our tests on 43 lines of metals it missed the measured shifts by 0.3 eV on average, and Pd's and Pt's in intermetallics were about 0.6 too high."}, "notes": ["A positive shift is a higher binding energy than the reference's. The initial-state part is from the level's depth in the ground state, and the screening part is positive where the hole is screened less well than in the reference. Satellites, vibrations and surfaces are left out.", "The level's depth is from the crystal's own cell, and the screening part from two runs of the supercell with the same settings, with the hole and without. There the hole's atom is a species of its own, and the others may have softer PAW files.", "The reference was calculated at its measured structure."], "values": {"binding_energy_from_the_fermi_level_eV": 573.05, "binding_energy_shift_eV": 0.43, "initial_state_part_eV": 0.35, "screening_part_eV": 0.08, "counted_from": "the Fermi level", "reference_counted_from": "the Fermi level"}, "structure": {"cell": {"a": 4.041, "c": 5.301}, "sites": [["Pt", "1a", 0, 0, 0], ["Te", "2d", "1/3", "2/3", 0.2569]], "relaxed_in": "r²SCAN+rVV10", "starting_structure": "a measured one from the Crystallography Open Database"}, "ground_state": {"method": "r²SCAN+rVV10", "program": "our DFT code", "energy_above_hull_meV_per_atom": 0, "magnetic_order": "none"}, "run_times": {"this_property": ["VASP, r²SCAN ground state with its core levels, 2 runs (3 atoms, 3,757 k-points): 62 to 87 s each on 16 vCPUs (AMD EPYC).", "VASP, r²SCAN ΔSCF core-level binding energy from a ground state and a core-hole run, 2 runs (54 atoms, 25 k-points): 5.6 to 10 min each on 16 vCPUs.", "Together these used 4.8 vCPU-hours.", "Its runs, timed or not, include those on its reference."]}}